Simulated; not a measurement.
{"formula": "Ba2Mg3In2", "space_group": "C2/m", "property": "Bader charges", "method": {"name": "r²SCAN, with Bader's analysis of the density", "program": "our DFT code", "known_error": "In our tests on over 100 crystals, our DFT code's and VASP's mean charges of an element differed by 0.01 e in the median, and by about 0.3 e at most, in perchlorates, where our DFT code's match a calculation with all the electrons."}, "notes": ["Sites are numbered by element in the order of the structure's list, and are given only where an element's atoms differ by 0.05 e or more.", "A Bader charge is not an oxidation state: in a salt it's usually smaller, and in an alloy it also counts how the atoms share the space.", "Our own script averages the atoms' charges, and gives any maximum of the density on a bond between two like atoms of a non-metal or metalloid to those atoms.", "Electrons between the atoms, as in an electride, count as an atom's unless the density has a maximum there."], "caution": "The crystal's structure or ground state is in some doubt; see the notes after the results.", "values": {"mean_charges_e": {"Ba": 1.09, "Mg": 0.85, "In": -2.36}, "charges_of_unlike_sites_e": {"Mg1": 1.09, "Mg2": 0.72}, "mean_basin_volumes_Å3": {"Ba": 33.2, "Mg": 18.2, "In": 54.2}}, "structure": {"cell": {"a": 12.84, "b": 4.88, "c": 8.368, "beta": 118.92}, "sites": [["Ba", "4i", 0.3641, 0, 0.2355], ["Mg", "2a", 0, 0, 0], ["Mg", "4i", 0.1386, 0, 0.4247], ["In", "4i", 0.3576, 0, 0.7915]], "relaxed_in": "r²SCAN", "starting_structure": "a calculated one from the Alexandria database"}, "ground_state": {"method": "r²SCAN", "program": "our DFT code", "energy_above_hull_meV_per_atom": 64, "magnetic_order": "ferromagnetic", "kind_of_order_is_decided_in_this_method": false}, "notes_on_the_results": {"notes": ["The remaining notes are on the crystal's structure and ground state.", "The magnetic order is undecided, since a rougher run with opposed spins, which are slight within the atomic spheres, ended near or below parallel spins and wasn't followed up. DFT often gives a metal weak moments that the real one lacks, so this one's may not be real."]}, "run_times": {"this_property": ["Our DFT code, r²SCAN single point with Bader charges (7 atoms, 400 k-points, spin-polarised): 36 s on 16 vCPUs (AMD EPYC)."]}}